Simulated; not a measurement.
{"formula": "Li3TbY2Se6", "space_group": "C2/m", "property": "band gap", "method": {"name": "HSE06, without phonons or spin–orbit coupling", "program": "our DFT code", "known_error": "In our tests on six semiconductors with 4f electrons in the core, HSE06's gap was narrower than the measured one, mostly an edge of absorption, by 0.35 eV on average and by up to 0.6."}, "notes": ["HSE06's band edges were sought on its k-mesh, at points where the ground state's bands lie at or near their edges, and where its own levels pointed to a narrower gap. So a place that symmetry doesn't fix is usually taken from those bands, and is only rough.", "Real 4f levels can lie within the gap, and absorb light below it.", "Coordinates of k are in the reciprocal axes of the conventional cell.", "The remaining notes are on the crystal's structure and ground state.", "Tb is calculated as trivalent, with its 4f electrons held in the core, so their moment and levels are left out. Its PAW file is pslibrary's, regenerated with an added f projector that was set by agreement with VASP."], "values": {"band_gap_eV": 2.37, "gap_type": "indirect", "valence_top_at": "Γ", "conduction_bottom_at": "zone-boundary point k = (0.5, 0.5, −0.5)", "least_direct_gap_eV": 2.96, "least_direct_gap_at": "near k = (0.01, 0.74, 0)"}, "structure": {"cell": {"a": 7.043, "b": 12.2, "c": 6.905, "beta": 109.88}, "sites": [["Li", "2a", 0, 0, 0], ["Li", "4g", 0, 0.333, 0], ["Tb", "2d", 0, 0.5, 0.5], ["Y", "4h", 0, 0.1667, 0.5], ["Se", "4i", 0.2499, 0, 0.752], ["Se", "8j", 0.249, 0.167, 0.2482]], "relaxed_in": "r²SCAN", "starting_structure": "a calculated one from the Alexandria database"}, "ground_state": {"method": "r²SCAN", "program": "our DFT code", "energy_above_hull_meV_per_atom": 0, "band_gap_eV": 1.96, "magnetic_order_without_4f_moments": "none"}, "run_times": {"this_property": ["Our DFT code, HSE06 single point with band energies (12 atoms, 36 k-points, bands at 2 k-points): 68 s on 16 vCPUs (Intel Xeon)."]}}